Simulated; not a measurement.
{"formula": "Mg2V3O8", "space_group": "P6_3mc", "property": "effective masses", "method": {"name": "r²SCAN+U without spin–orbit coupling or phonons, as the bare bands' conductivity masses, averaged over each edge's carriers at 300 K", "program": "The DFT code and BoltzTraP2 26.3.1"}, "notes": ["A carrier's mass is the harmonic mean over directions.", "The distance to the next band is the least at one k-point, among the states within 0.1 eV of the edge.", "A density-of-states mass is that of one band with both spins which would hold as many carriers.", "The moments are held in their order, which a real crystal may have lost at 300 K. Another order, even of nearly the same energy, can halve or double a heavy mass.", "Values are capped at 50 mₑ. A heavier mass is only rough, and the interpolation's noise can make it far too light.", "These masses can depend strongly on the U, and with the same U two codes differed by a quarter in one of our tests. Real carriers in such a crystal may hop as small polarons, which are left out.", "The remaining notes are on the crystal's structure and ground state.", "r²SCAN+U can choose the wrong magnetic order, or give one to a crystal that really has none.", "A U can give moments to a compound with one d electron that really has none, as it does the metal SrVO₃, and VO₂, whose ions really pair."], "caution": "Some of these results are doubtful; see the notes after them.", "structure": {"cell": {"a": 5.808, "c": 9.378}, "sites": [["Mg", "2b", "1/3", "2/3", 0], ["Mg", "2b", "1/3", "2/3", 0.4034], ["V", "6c", 0.1617, 0.8383, 0.6792], ["O", "2a", 0, 0, 0.067], ["O", "2b", "1/3", "2/3", 0.7903], ["O", "6c", 0.1641, 0.8359, 0.2765], ["O", "6c", 0.4823, 0.5177, 0.5597]], "relaxed_in": "r²SCAN+U (U = 1 eV on V)", "starting_structure": "a calculated one from the Materials Project"}, "values": {"electron_mass_mₑ": 4.2, "electron_masses_by_direction_mₑ": {"in the ab plane": 2.8, "along c": "over 50"}, "electron_density_of_states_mass_mₑ": 7.9, "effective_density_of_conduction_states_at_300_K_per_cm3": 5.6e+20, "conduction_bottom_at": "K", "distance_to_the_next_conduction_band_of_its_spin_eV": 0.0, "distance_to_the_conduction_bottom_of_the_other_spin_eV": 0.63, "hole_mass_mₑ": 14, "hole_masses_by_direction_mₑ": {"in the ab plane": 15, "along c": 12}, "hole_density_of_states_mass_mₑ": 15, "effective_density_of_valence_states_at_300_K_per_cm3": 1.4e+21, "valence_top_at": "M", "distance_to_the_next_valence_band_of_its_spin_eV": 0.0, "distance_to_the_valence_top_of_the_other_spin_eV": 1.66}, "ground_state": {"method": "r²SCAN+U", "program": "dft", "energy_above_hull_meV_per_atom": 53, "magnetic_order": "ferromagnetic", "kind_of_order_is_decided_in_this_method": false}, "notes_on_the_results": {"notes": ["Electrons, whose edge lies at K: 2.82 mₑ in the ab plane and 2100 along c, with a harmonic mean of 4.23. Their density-of-states mass, that of one band with both spins which would hold as many carriers as all their valleys do, is 7.91 mₑ. Two bands of one spin meet at the edge. The other spin's edge lies about 0.63 eV higher.", "HSE06 puts the valence top at K, so the holes' masses may differ from these.", "The gap of these bands, 0.92 eV, is well under HSE06's, 2.48, but HSE06 can overstate the gaps of such compounds, so either may be the nearer.", "The remaining notes are on the crystal's structure and ground state.", "Another structure of this formula, one from the Materials Project in space group P31c, lies 10 meV per atom below the crystal.", "The magnetic order is undecided, since the lowest states are too close to rank with confidence."], "on_the_method": {"known_error": "We have no test on magnets or on bands as narrow as its electrons' and holes', whose masses depend strongly on the functional and the U, and whose real carriers often hop as small polarons."}}, "run_times": {"this_property": ["r²SCAN+U single point with band energies, 6 runs (26 atoms, 196 k-points, spin-polarised): from 23 s (bands at 9 k-points) to 2.8 min (bands at 320 k-points) on 16 vCPUs (AMD EPYC), summing to 6.9 min.", "BoltzTraP2, band interpolation and Boltzmann transport (26 atoms, 12 bands, 90 irreducible k-points): 8 s on 4 vCPUs (AMD EPYC).", "Together these used 1.9 vCPU-hours."]}}